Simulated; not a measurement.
{"series": "Ions by the loss of Br from HfClₙBr2, in the gas", "what_changes": "the number of Cl ligands, n", "about": "These values are gathered from the members' own records, and the series may have further members that aren't given here. A pair of members is compared in the methods that have both. The methods disagree on it if two put it in opposite orders, each by more than any stated margin, and it's otherwise too close to tell if one is within that margin. Signs are counted likewise. A percentage is null where the mean size is within the margin. Agreement between methods doesn't show that they're right.", "quantities": [{"quantity": "the threshold at 0 K of dissociative attachment, with the electron on what is lost, in eV", "methods_and_checks": ["A threshold is the least energy that an electron has to bring for the parts at rest, with no barrier or resonance calculated, and a negative one means that the step gives out energy. Single points in PySCF, in a triple-zeta basis with diffuse functions (quadruple zeta for CCSD(T)), on ωB97X-D3(BJ) structures, with a shared spin–orbit shift and, unless the value is vertical, zero-point energy. A member may never have been made. Each ion has the lowest form that any start reached. Other isomers weren't searched for, and may lie lower. Thresholds of attachment aren't checked against measurements."], "members": [{"member": "e⁻ + HfBr2 → HfBr + Br⁻", "note": "In ωB97M-V, HfBr2 is a mixture of spins (⟨S²⟩ is 0.19, against 0.00 for a pure singlet), and no energy is corrected for that. In the reference determinant of B2GP-PLYP-D3(BJ), HfBr is a mixture of spins (⟨S²⟩ is 0.94, against 0.75 for a pure doublet), which makes B2GP-PLYP-D3(BJ) less sure.", "ωB97M-V": 1.3, "PBE0-D3(BJ)": 1.36, "r²SCAN-D4": 1.45, "B2GP-PLYP-D3(BJ)": 1.41, "CCSD(T)": 1.24}, {"member": "e⁻ + HfClBr2 → HfClBr + Br⁻", "note": "In ωB97M-V, HfClBr is a mixture of spins (⟨S²⟩ is 0.17, against 0.00 for a pure singlet), and no energy is corrected for that.", "ωB97M-V": 1.04, "PBE0-D3(BJ)": 1.3, "r²SCAN-D4": 1.42, "B2GP-PLYP-D3(BJ)": 1.33, "CCSD(T)": 1.15}, {"member": "e⁻ + HfCl2Br2 → HfCl2Br + Br⁻", "ωB97M-V": 1.21, "PBE0-D3(BJ)": 1.25, "r²SCAN-D4": 1.24, "B2GP-PLYP-D3(BJ)": 1.38, "CCSD(T)": 1.24}], "agreement": {"margin": 0.05, "all methods": {"on_each_member's_sign": {"agree": 3, "disagree": 0}, "on_each_pair's_order": {"agree": 0, "disagree": 1, "too_close_to_tell": 2}}, "PBE0-D3(BJ) against ωB97M-V": {"on_each_member's_sign": {"agree": 3, "disagree": 0}, "on_each_pair's_order": {"agree": 2, "disagree": 0, "too_close_to_tell": 1}, "mean_difference": 0.12, "mean_absolute_difference_as_percent_of_the_mean_size": 10.1, "mean_absolute_difference_in_changes_between_members_as_percent_of_their_mean_size": 84.6}, "r²SCAN-D4 against ωB97M-V": {"on_each_member's_sign": {"agree": 3, "disagree": 0}, "on_each_pair's_order": {"agree": 1, "disagree": 1, "too_close_to_tell": 1}, "mean_difference": 0.187, "mean_absolute_difference_as_percent_of_the_mean_size": 15.8, "mean_absolute_difference_in_changes_between_members_as_percent_of_their_mean_size": 134.6}, "B2GP-PLYP-D3(BJ) against ωB97M-V": {"on_each_member's_sign": {"agree": 3, "disagree": 0}, "on_each_pair's_order": {"agree": 1, "disagree": 0, "too_close_to_tell": 2}, "mean_difference": 0.19, "mean_absolute_difference_as_percent_of_the_mean_size": 16.1, "mean_absolute_difference_in_changes_between_members_as_percent_of_their_mean_size": 69.2}, "CCSD(T) against ωB97M-V": {"on_each_member's_sign": {"agree": 3, "disagree": 0}, "on_each_pair's_order": {"agree": 2, "disagree": 0, "too_close_to_tell": 1}, "mean_difference": 0.0267, "mean_absolute_difference_as_percent_of_the_mean_size": 5.6, "mean_absolute_difference_in_changes_between_members_as_percent_of_their_mean_size": 65.4}}}, {"quantity": "the threshold at 0 K of dissociative ionisation, in eV", "methods_and_checks": ["A threshold is the least energy that an electron has to bring for the parts at rest, with no barrier or resonance calculated, and a negative one means that the step gives out energy. Single points in PySCF, in a triple-zeta basis with diffuse functions (quadruple zeta for CCSD(T)), on ωB97X-D3(BJ) structures, with a shared spin–orbit shift and, unless the value is vertical, zero-point energy. A member may never have been made. Each ion has the lowest form that any start reached. Other isomers weren't searched for, and may lie lower. The check that follows covers only the members that are marked as within it. On 16 measured thresholds of dissociative ionisation (of halomethanes, three hydrides and three carbonyls), ωB97M-V is off by a mean of 0.25 eV (2.1%), which passes the limit of 3% that was set beforehand, as do its trends."], "members": [{"member": "e⁻ + HfBr2 → HfBr⁺ + Br + 2 e⁻", "note": "In ωB97M-V, HfBr2 is a mixture of spins (⟨S²⟩ is 0.19, against 0.00 for a pure singlet), and no energy is corrected for that. In ωB97M-V, HfBr⁺ is a mixture of spins (⟨S²⟩ is 0.40, against 0.00 for a pure singlet), and no energy is corrected for that.", "ωB97M-V": 11.45, "PBE0-D3(BJ)": 11.46, "r²SCAN-D4": 11.53, "B2GP-PLYP-D3(BJ)": 11.53, "CCSD(T)": 11.51}, {"member": "e⁻ + HfClBr2 → HfClBr⁺ + Br + 2 e⁻", "ωB97M-V": 11.89, "PBE0-D3(BJ)": 11.91, "r²SCAN-D4": 12.03, "B2GP-PLYP-D3(BJ)": 11.95, "CCSD(T)": 11.97}, {"member": "e⁻ + HfCl2Br2 → HfCl2Br⁺ + Br + 2 e⁻", "ωB97M-V": 12.16, "PBE0-D3(BJ)": 12.19, "r²SCAN-D4": 12.28, "B2GP-PLYP-D3(BJ)": 12.28, "CCSD(T)": 12.23}], "agreement": {"margin": 0.05, "all methods": {"on_each_member's_sign": {"agree": 3, "disagree": 0}, "on_each_pair's_order": {"agree": 3, "disagree": 0}}, "PBE0-D3(BJ) against ωB97M-V": {"on_each_member's_sign": {"agree": 3, "disagree": 0}, "on_each_pair's_order": {"agree": 3, "disagree": 0}, "mean_difference": 0.02, "mean_absolute_difference_as_percent_of_the_mean_size": 0.2, "mean_absolute_difference_in_changes_between_members_as_percent_of_their_mean_size": 2.8}, "r²SCAN-D4 against ωB97M-V": {"on_each_member's_sign": {"agree": 3, "disagree": 0}, "on_each_pair's_order": {"agree": 3, "disagree": 0}, "mean_difference": 0.113, "mean_absolute_difference_as_percent_of_the_mean_size": 1.0, "mean_absolute_difference_in_changes_between_members_as_percent_of_their_mean_size": 8.5}, "B2GP-PLYP-D3(BJ) against ωB97M-V": {"on_each_member's_sign": {"agree": 3, "disagree": 0}, "on_each_pair's_order": {"agree": 3, "disagree": 0}, "mean_difference": 0.0867, "mean_absolute_difference_as_percent_of_the_mean_size": 0.7, "mean_absolute_difference_in_changes_between_members_as_percent_of_their_mean_size": 8.5}, "CCSD(T) against ωB97M-V": {"on_each_member's_sign": {"agree": 3, "disagree": 0}, "on_each_pair's_order": {"agree": 3, "disagree": 0}, "mean_difference": 0.07, "mean_absolute_difference_as_percent_of_the_mean_size": 0.6, "mean_absolute_difference_in_changes_between_members_as_percent_of_their_mean_size": 2.8}}}, {"quantity": "the threshold at 0 K of dissociative attachment, with the electron on what remains, in eV", "methods_and_checks": ["A threshold is the least energy that an electron has to bring for the parts at rest, with no barrier or resonance calculated, and a negative one means that the step gives out energy. Single points in PySCF, in a triple-zeta basis with diffuse functions (quadruple zeta for CCSD(T)), on ωB97X-D3(BJ) structures, with a shared spin–orbit shift and, unless the value is vertical, zero-point energy. A member may never have been made. Each ion has the lowest form that any start reached. Other isomers weren't searched for, and may lie lower. Thresholds of attachment aren't checked against measurements."], "members": [{"member": "e⁻ + HfBr2 → HfBr⁻ + Br", "note": "In ωB97M-V, HfBr2 is a mixture of spins (⟨S²⟩ is 0.19, against 0.00 for a pure singlet), and no energy is corrected for that.", "ωB97M-V": 3.98, "PBE0-D3(BJ)": 3.92, "r²SCAN-D4": 3.99, "B2GP-PLYP-D3(BJ)": 4.06, "CCSD(T)": 3.91}, {"member": "e⁻ + HfClBr2 → HfClBr⁻ + Br", "ωB97M-V": 2.97, "PBE0-D3(BJ)": 3.25, "r²SCAN-D4": 3.47, "B2GP-PLYP-D3(BJ)": 3.17, "CCSD(T)": 3.02}, {"member": "e⁻ + HfCl2Br2 → HfCl2Br⁻ + Br", "ωB97M-V": 3.09, "PBE0-D3(BJ)": 3.3, "r²SCAN-D4": 3.46, "B2GP-PLYP-D3(BJ)": 3.27, "CCSD(T)": 3.04}], "agreement": {"margin": 0.05, "all methods": {"on_each_member's_sign": {"agree": 3, "disagree": 0}, "on_each_pair's_order": {"agree": 2, "disagree": 0, "too_close_to_tell": 1}}, "PBE0-D3(BJ) against ωB97M-V": {"on_each_member's_sign": {"agree": 3, "disagree": 0}, "on_each_pair's_order": {"agree": 2, "disagree": 0, "too_close_to_tell": 1}, "mean_difference": 0.143, "mean_absolute_difference_as_percent_of_the_mean_size": 5.5, "mean_absolute_difference_in_changes_between_members_as_percent_of_their_mean_size": 33.7}, "r²SCAN-D4 against ωB97M-V": {"on_each_member's_sign": {"agree": 3, "disagree": 0}, "on_each_pair's_order": {"agree": 2, "disagree": 0, "too_close_to_tell": 1}, "mean_difference": 0.293, "mean_absolute_difference_as_percent_of_the_mean_size": 8.8, "mean_absolute_difference_in_changes_between_members_as_percent_of_their_mean_size": 48.5}, "B2GP-PLYP-D3(BJ) against ωB97M-V": {"on_each_member's_sign": {"agree": 3, "disagree": 0}, "on_each_pair's_order": {"agree": 3, "disagree": 0}, "mean_difference": 0.153, "mean_absolute_difference_as_percent_of_the_mean_size": 4.6, "mean_absolute_difference_in_changes_between_members_as_percent_of_their_mean_size": 11.9}, "CCSD(T) against ωB97M-V": {"on_each_member's_sign": {"agree": 3, "disagree": 0}, "on_each_pair's_order": {"agree": 2, "disagree": 0, "too_close_to_tell": 1}, "mean_difference": -0.0233, "mean_absolute_difference_as_percent_of_the_mean_size": 1.7, "mean_absolute_difference_in_changes_between_members_as_percent_of_their_mean_size": 11.9}}}]}